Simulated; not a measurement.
{"formula": "Mn3CrO6", "space_group": "P1", "property": "Bader charges", "method": {"name": "r²SCAN+U (U = 1.7 eV on Mn and 1 eV on Cr), with Bader's analysis of the density", "program": "our DFT code", "known_error": "In our tests on over 100 crystals, our DFT code's and VASP's mean charges of an element differed by 0.01 e in the median, and by about 0.3 e at most, in perchlorates, where our DFT code's match a calculation with all the electrons."}, "notes": ["Sites are numbered by element in the order of the structure's list, and are given only where an element's atoms differ by 0.05 e or more.", "A Bader charge is not an oxidation state: in a salt it's usually smaller, and in an alloy it also counts how the atoms share the space.", "Our own script averages the atoms' charges, and gives any maximum of the density on a bond between two like atoms of a non-metal or metalloid to those atoms.", "The remaining notes are on the crystal's structure and ground state.", "In our tests on oxides, the gap in r²SCAN with a U missed measured ones by 0.5 eV on average, and was about as often too wide as too narrow.", "r²SCAN+U can choose the wrong magnetic order, or give one to a crystal that really has none.", "With a U, an order of the d orbitals can distort a crystal far more than it really does."], "caution": "The crystal's structure or ground state is in some doubt; see the notes after the results.", "structure": {"cell": {"a": 4.977, "b": 5.053, "c": 5.327, "alpha": 63.58, "beta": 89.66, "gamma": 61.57}, "sites": [["Mn", "1a", 0, 0, 0], ["Mn", "1a", 0.2049, 0.5889, 0.5994], ["Mn", "1a", 0.7323, 0.5334, 0.1551], ["Cr", "1a", 0.5159, 0.9695, 0.5362], ["O", "1a", 0.1419, 0.0397, 0.3267], ["O", "1a", 0.2725, 0.13, 0.7913], ["O", "1a", 0.4164, 0.4443, 0.3462], ["O", "1a", 0.5739, 0.5014, 0.8046], ["O", "1a", 0.8113, 0.7924, 0.3195], ["O", "1a", 0.9191, 0.7816, 0.8096]], "relaxed_in": "r²SCAN+U (U = 1.7 eV on Mn and 1 eV on Cr)", "starting_structure": "a calculated one from the Alexandria database"}, "values": {"mean_charges_e": {"Mn": 1.79, "Cr": 1.89, "O": -1.21}, "charges_of_unlike_sites_e": {"Mn1": 1.8, "Mn2": 1.97, "Mn3": 1.6}, "mean_basin_volumes_Å3": {"Mn": 8.2, "Cr": 7.6, "O": 11.6}}, "ground_state": {"method": "r²SCAN+U", "program": "our DFT code", "energy_above_hull_meV_per_atom": 72, "magnetic_order": "antiferromagnetic", "kind_of_order_is_decided_in_this_method": false}, "notes_on_the_results": {"notes": ["The remaining notes are on the crystal's structure and ground state.", "The crystal's relaxation began in space group R3 with 10 atoms in the primitive cell, and didn't keep that symmetry.", "The crystal lies 72 meV per atom above another structure of this formula, one from our own calculations in space group Ia-3.", "Against the structure on which the magnetic orders were first compared, the lowest one's relaxation strains the crystal by up to 4.1% and shifts atoms by up to 0.19 Å."]}, "run_times": {"this_property": ["Our DFT code, r²SCAN+U single point with Bader charges (20 atoms, 192 k-points, spin-polarised): 96 s on 16 vCPUs (AMD EPYC)."]}}